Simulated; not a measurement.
{"formula": "Pd2CuAu6", "space_group": "C2/m", "property": "relaxed structure and formation energy", "method": {"name": "r²SCAN", "program": "dft", "known_error": "On alloys and other crystals with few anions or none in our tests, it missed measured formation enthalpies by 0.05 eV per atom and volumes by 1.5% on average. Its competing phases and elements may have used any of our builds. Put on one zero, their energies agreed within 0.13 meV per atom in nine of ten, but about one magnetic run in fifty ended in another state."}, "notes": ["A learned potential took the relaxation's first steps, and DFT finished it. No distortion of lower symmetry was looked for, except any that an order of spins or orbitals brings, so the crystal may be unstable against one.", "The values with spin–orbit coupling rest on a further run, with no atom moved. All the others leave it out.", "The hull is built from a list of measured and predicted phases of these elements, in the same method. Most of those were relaxed by a learned potential and then loosely by DFT, which in a few left the potential's cell as it was.", "In our tests the cohesive energies of 22 transition metals missed by 0.4 eV per atom on average, and a compound carries its elements' errors in proportion.", "The states at the Fermi level are averaged over about 0.1 eV.", "A label such as Au1 counts that element's sites, in the structure's order.", "The formation energy is relative to fcc Pd (ferromagnetic in r²SCAN, unlike the real metal; the moments lower that metal by about 10 meV per Pd atom), fcc Cu and fcc Au.", "Our list of phases has no other structure of this formula, so none was compared."], "structure": {"cell": {"a": 7.483, "b": 4.802, "c": 8.358, "beta": 99.3}, "sites": [["Pd", "4i", 0.3324, 0, 0.5586], ["Cu", "2a", 0, 0, 0], ["Au", "4i", -0.0002, 0, 0.3316], ["Au", "4i", 0.3304, 0, 0.2271], ["Au", "4i", 0.333, 0, 0.8956]], "relaxed_in": "r²SCAN", "before_relaxation": {"source": "a calculated one from the Alexandria database", "space_group": "C2/m", "cell": {"a": 7.577, "b": 4.844, "c": 8.47, "beta": 98.97}, "sites": [["Pd", "4i", 0.3327, 0, 0.558], ["Cu", "2a", 0, 0, 0], ["Au", "4i", 0, 0, 0.3321], ["Au", "4i", 0.3309, 0, 0.2268], ["Au", "4i", 0.333, 0, 0.8952]]}}, "values": {"formation_energy_eV_per_atom": -0.045, "energy_above_hull_meV_per_atom": 51, "cohesive_energy_eV_per_atom": 3.67, "band_gap_eV": 0.0, "states_at_fermi_level_per_eV_per_atom": 0.28, "unenhanced_sommerfeld_coefficient_mJ_per_K2_per_mol_of_atoms": 0.65, "density_g_per_cm3": 16.34, "volume_Å3_per_atom": 16.47, "magnetic_order": "none", "formation_energy_with_spin_orbit_eV_per_atom": -0.053, "band_gap_with_spin_orbit_eV": 0.0, "states_at_fermi_level_with_spin_orbit_per_eV_per_atom": 0.29, "dimensions_of_bonding": 3, "is_polar": false, "nearest_neighbours_Å": {"Au–Au": 2.75, "Cu–Au": 2.77, "Pd–Au": 2.77}, "neighbours": {"Pd": "7 Au at 2.77 to 2.88 Å and 3 Pd (2 at 2.80 and 1 at 2.84 Å)", "Cu": "10 Au (4 at 2.77, 4 at 2.78 and 2 at 2.86 Å)", "Au1": "5 Au at 2.75 to 2.88 Å, 1 Cu at 2.77 Å and 4 Pd (3 at 2.79 and 1 at 2.88 Å)", "Au2": "7 Au at 2.75 to 2.87 Å, 2 Pd at 2.77 and 2.85 Å and 1 Cu at 2.86 Å", "Au3": "3 Cu (1 at 2.77 and 2 at 2.78 Å), 6 Au at 2.77 to 2.88 Å and 1 Pd at 2.82 Å"}, "lowest_mixture_of_other_formulas": [{"formula": "PdAu3", "space_group": "P4/mmm", "share_of_atoms": 0.762, "formation_energy_eV_per_atom": -0.094, "structure_is_by_analogy": true}, {"formula": "PdCu3Au2", "space_group": "P4/nmm", "share_of_atoms": 0.191, "formation_energy_eV_per_atom": -0.115, "structure_is_from": "our own calculations"}, {"formula": "CuAu2", "space_group": "I4/mmm", "share_of_atoms": 0.048, "formation_energy_eV_per_atom": -0.046, "structure_is_from": "Alexandria"}], "energy_above_that_mixture_meV_per_atom": 51}, "notes_on_the_results": {"notes": ["No lower state came from starting with parallel spins."]}, "run_times": {"relaxation_and_ground_state": ["The learned potential PET-MAD, first guess at the structure, which DFT may not use (9 atoms): 10 s on 4 vCPUs (Intel Xeon).", "r²SCAN single point, 2 runs (9 atoms): 28 s (64 k-points, spin-polarised) and 35 s (240 k-points, light settings) on 4 vCPUs (Intel Xeon).", "r²SCAN single point, 3 runs (9 atoms): from 7 s (240 k-points, spin-polarised, light settings) to 12 s (605 k-points) on 16 vCPUs (AMD EPYC), summing to 29 s.", "r²SCAN relaxation (9 atoms, 300 k-points, 7 steps): 17 s on 16 vCPUs (AMD EPYC).", "r²SCAN single point with band energies (9 atoms, 300 k-points, bands at 458 k-points): 22 s on 16 vCPUs (AMD EPYC).", "r²SCAN single point with density of states (9 atoms, 147 k-points, 1,176-point k-mesh for the density of states): 11 s on 16 vCPUs (Intel Xeon).", "r²SCAN+SOC single point with density of states (9 atoms, 147 k-points, 1,176-point k-mesh for the density of states): 43 s on 16 vCPUs (AMD EPYC).", "Together these used 37 vCPU-minutes."]}}